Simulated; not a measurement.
{"formula": "SrZrF6", "space_group": "Cmme", "property": "point defect", "of": {"defect": "interstitial H"}, "method": {"name": "DD-RSH-CAM supercell at one k-point, with the atoms held where r²SCAN left them after a search in PBEsol, and corrected for its size", "program": "VASP 6.6.1, with our DFT code for the band gap and the permittivities, and pydefect 0.10.1 for the correction", "known_error": "Hydrogen's levels were 0.13 eV from measured ones on average in eight semiconductors, though in wide gaps it came out deep where a shallow state is also seen."}, "notes": ["Charges from +1 to −1 were calculated, in a supercell of 96 atoms whose images lie 10.7 Å apart. There, at one mean-value k-point, away from Γ, VASP relaxed twelve defect structures with PBEsol, and then, with r²SCAN, the best at each charge that the defect held. A relaxation stops, often at its first step in the second functional, once it is predicted to gain under 4 meV more in the first or 8 meV in the second, and that gain is counted. One that runs out of steps may have up to 50 meV left. The size correction (after Kumagai and Oba) uses a static permittivity of 8.4 to 14.4 by axis.", "VASP then ran DD-RSH-CAM on three of the defect's structures and on the perfect cell, with the atoms held. Those are the states that were stable in r²SCAN or might become so, and the hybrid hasn't tested any other charge. The valence-band top is the perfect cell's highest level, moved by r²SCAN's step from its k-point to the true top, and the gap of 12.6 eV is DD-RSH-CAM's by our DFT code. DD-RSH-CAM's share of exact exchange falls from 100% at short range to 42% at long range, which is the inverse of the crystal's electronic permittivity, and is half way between at 0.3 Å. Where a band edge is made of d levels whose shell isn't full, DD-RSH-CAM's gap can be far too wide: by 1 to 3 eV in the monoxides from MnO to NiO (Liu et al., 2020, J. Phys.: Condens. Matter 32, 015502). In our tests it is 0.7 eV too wide in TiO₂, whose shell is empty, and in LiCoO₂, whose cobalt has no moment, it is 6.5 eV where HSE06 gives 4.2.", "Only its likeliest places were calculated, so a lower one may have been missed. Only the nearest neighbours are listed, so longer bonds may be left out.", "The remaining notes are on the crystal's structure and ground state.", "The gap of a halide in r²SCAN is typically 25 to 35% too narrow, by our tests."], "values": {"host_band_gap_eV": 12.58, "stable_charges": [1, -1], "transition_levels": [{"charges": "+1/-1", "above_valence_band_eV": 8.86, "below_conduction_band_eV": 3.72}]}, "structure": {"cell": {"a": 7.55, "b": 10.946, "c": 5.332}, "sites": [["Sr", "4g", 0, 0.25, 0.4531], ["Zr", "4a", 0.25, 0, 0], ["F", "8m", 0, 0.0764, 0.1543], ["F", "16o", 0.1888, 0.1281, 0.7385]], "relaxed_in": "r²SCAN", "starting_structure": "a calculated one from the Materials Project"}, "ground_state": {"method": "r²SCAN", "program": "our DFT code", "energy_above_hull_meV_per_atom": 0, "magnetic_order": "none"}, "notes_on_the_results": {"notes": ["As the Fermi level rises through the gap, the defect's charge goes from +1 to −1. (+1/−1) lies 8.86 eV above the valence-band top and 3.72 eV below the conduction-band bottom. It takes more than one electron at once (negative U), and there the charge 0 lies 0.68 eV higher.", "Counting from the valence-band top, the study from r²SCAN's energies, in HSE06's gap of 8.7 eV, has (+1/−1) at 6.17 eV. That puts (+1/−1) 2.55 eV below HSE06's conduction-band bottom.", "At a charge of +1, it has 2 F at 1.12 to 1.17 Å, and 2 F atoms have moved 0.7 to 0.8 Å towards it. At a charge of −1, it has 1 Zr at 1.87 Å and 2 F at 2.24 to 2.27 Å, and one F atom has moved 1.0 Å away from it."]}, "run_times": {"this_property": ["Our DFT code, r²SCAN DFPT permittivity and Born charges with their ground state (16 atoms, 54 k-points, further k-points of its own for the field's response): 13 s on 16 vCPUs (AMD EPYC).", "Our DFT code, RPA@r²SCAN dielectric matrix at one q-point with its ground state (16 atoms, 2 k-points, 919 empty bands, 150 eV screening cutoff): 16 s on 16 vCPUs (AMD EPYC).", "Our DFT code, DD-RSH-CAM single point (16 atoms, 36 k-points): 27 s on 16 vCPUs (AMD EPYC).", "Our DFT code, DD-RSH-CAM's screened stand-in single point with band energies (16 atoms, 36 k-points, bands at 1 k-point): 27 s on 16 vCPUs (AMD EPYC).", "Our DFT code, r²SCAN single point (16 atoms, 54 k-points): 13 s on 4 vCPUs (Intel Xeon).", "Our DFT code, HSE06 single point with band energies (16 atoms, 36 k-points, bands at 1 k-point): 53 s on 16 vCPUs (Intel Xeon).", "Our DFT code, r²SCAN single point with band energies (16 atoms, 90 k-points, bands at 4 k-points): 15 s on 4 vCPUs (Intel Xeon).", "Our DFT code, r²SCAN DFPT Γ-point phonons, permittivity and Born charges with their ground state (16 atoms, 54 k-points, further k-points of its own for the field's response): 24 s on 16 vCPUs (AMD EPYC).", "pydefect, finite-size charge corrections, 14 runs: 2 to 3 s each on 4 vCPUs, summing to 32 s.", "Its runs, timed or not, include those on the perfect crystal, and the semilocal search for the defect's structures."]}}